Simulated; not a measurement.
{"formula": "NiPt3Cu2", "space_group": "P4/mmm", "property": "electric field gradients and quadrupole couplings", "method": {"name": "r²SCAN", "program": "our DFT code", "known_error": "These runs use our DFT code's usual PAW data, as the ground state did."}, "notes": ["The gradients are for atoms at rest. Vzz is the tensor's principal value of largest size. A coupling is the size of eQVzz/h, for the isotope's tabulated quadrupole moment Q (Stone, IAEA, INDC(NDS)-0833, 2021). A site's number counts its element's sites in the structure's order.", "Spin–orbit coupling is left out, which can move the gradients at and beside Pt. In our tests it moved some heavy elements' by next to nothing, and Bi's in Bi₂Se₃ by over half.", "The remaining notes are on the crystal's structure and ground state.", "r²SCAN can give a metal moments that are too large, or that the real one lacks, and can choose the wrong order."], "caution": "Some of these results are doubtful; see the notes after them.", "values": {"sites": {"Ni": {"Vzz_1e21_V_per_m2": 2.72, "asymmetry": 0.0, "isotope": "61Ni", "quadrupole_coupling_size_MHz": 10.7, "highest_NQR_line_MHz": 5.33}, "Pt1": {"Vzz_1e21_V_per_m2": 4.93, "asymmetry": 0.0, "Vzz_axis": "along c"}, "Pt2": {"Vzz_1e21_V_per_m2": 6.3, "asymmetry": 0.0, "Vzz_axis": "along c"}, "Cu": {"Vzz_1e21_V_per_m2": -0.52, "asymmetry": 0.0, "isotope": "63Cu", "quadrupole_coupling_size_MHz": 2.77, "highest_NQR_line_MHz": 1.39}}}, "structure": {"cell": {"a": 2.742, "c": 10.671}, "sites": [["Ni", "1a", 0, 0, 0], ["Pt", "1d", 0.5, 0.5, 0.5], ["Pt", "2h", 0.5, 0.5, 0.1624], ["Cu", "2g", 0, 0, 0.3324]], "relaxed_in": "r²SCAN", "starting_structure": "a calculated one from the Alexandria database"}, "ground_state": {"method": "r²SCAN", "program": "our DFT code", "energy_above_hull_meV_per_atom": 12, "magnetic_order": "antiferromagnetic", "kind_of_order_is_decided_in_this_method": false}, "notes_on_the_results": {"notes": ["At Pt1, a coarser mesh of k-points changes the gradient by 11%.", "By Löwdin's projections in our DFT code, Pt1's d orbitals hold 9.17 electrons, and dxy + dx²−y² − (dxz + dyz)/2 − dz² is −0.15, with z along the axis of Vzz; Pt2's d orbitals hold 9.08 electrons, and dxy + dx²−y² − (dxz + dyz)/2 − dz² is −0.11, with z along the axis of Vzz. These counts move charge from anions to cations, so they compare only between sites with like neighbours, and to about 0.03 electron. A positive imbalance makes Vzz more positive, but uneven p orbitals, which aren't counted, often outweigh it.", "The gradient at Pt1 and Pt2 is what is left of large parts that cancel.", "The gradient at Ni is less sure than the known error says. In our repeats of gradients over 0.3 × 10²¹ V/m² that passed our other checks, our DFT code's and VASP's sizes differed by over a quarter at 17 of 48 sites of Ni, against 4% of the sites of most other elements.", "At Ni and Cu, a coarser mesh of k-points may change the gradient by up to a quarter, or by 0.04 × 10²¹ V/m² where it is small.", "We haven't compared a gradient at Pt1 and Pt2 with measurement, so the known error doesn't cover it.", "The gradients are those of the magnetic state, whose order, uneven filling of the orbitals or slight distortion can give a site a gradient or an asymmetry that the structure's symmetry forbids. Where it makes a site's atoms differ, the largest is given. Vzz runs from −0.52 to −0.49 at Cu. An NQR line leaves out the hyperfine field of that order, which would split it.", "The remaining notes are on the crystal's structure and ground state.", "The magnetic order is undecided, since the lowest states are too close to rank with confidence."]}, "run_times": {"this_property": ["Our DFT code, r²SCAN single point with electric field gradients (24 atoms, 578 k-points, spin-polarised): 2.3 min on 16 vCPUs (Intel Xeon).", "Our DFT code, r²SCAN single point with electric field gradients on a coarser k-mesh as a check (24 atoms, 324 k-points, spin-polarised): 4.1 min on 16 vCPUs (Intel Xeon).", "Our DFT code, r²SCAN single point (24 atoms, 324 k-points, spin-polarised): 97 s on 16 vCPUs (AMD EPYC).", "Together these used 2.1 vCPU-hours."]}}